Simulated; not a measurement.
{"conductor": "CoSi2 (fluorite)", "boundary": "Σ3 (112)[1-10] symmetric tilt boundary", "disorientation_deg": 60.0, "guest": "P in place of Si", "series": ["The resistance that guests add to the Σ3 (112)[1-10] symmetric tilt boundary of CoSi2 (fluorite)", "The resistance that P adds to conductors' grain boundaries"], "method": "Landauer transmission at zero bias between two semi-infinite perfect crystals, from plane-wave PAW DFT in our DFT code, in r²SCAN, PBEsol and LAK (the meta-GGA of Lebeda, Aschebrock and Kümmel), all on one structure. The junction's potential comes from a slab of 135 atoms, with about 15 Å or more of each crystal, k-points that span 38 Å or more, a Gaussian smearing of 0.1 eV and no search for lower electronic states. Each crystal's potential comes from a bulk run of its own. The plane waves fade out smoothly around 510 eV in r²SCAN, 390 eV in PBEsol and 570 eV in LAK. The conductance per area, G, is averaged over the electrons' energies at 300 K, with the atoms at rest, and is summed over 626 inequivalent k-points in r²SCAN, which the program refined. With G₁ and G₂ the perfect crystals' ballistic conductances, the specific resistance is 1/G − (1/G₁ + 1/G₂)/2, a formula that takes the arriving electrons' directions to be randomised. 1 fΩ m² is 10⁻¹⁵ Ω m². Those sizes and methods are of the cell with 2.89 guests per nm². The clean boundary has the same cutoffs, in its own repeat.", "structure_found_by": "The clean boundary is flat, ordered and at 0 K. 869 trials on interatomic potentials, ranked by the learned potential PET-MAD, proposed its forms, at the crystal's own composition. r²SCAN relaxed the best in a periodic bicrystal, whose boundaries are about 12 Å apart, and this is the lowest that ended soundly, or the simplest that ties with it. It was then set between two perfect crystals at r²SCAN's lattice, which were held at the offset of that bicrystal's grains, and r²SCAN relaxed the 19 Å between them again, in a slab with about 7 Å or more of each. At 0.96 guests per nm², a learned potential proposed the guest's sites, r²SCAN relaxed 11 of them, and the lowest sound one was taken. Each denser cell starts from that site in a smaller repeat, with no new search, so it needn't be the lowest form at its coverage, and whether it would form wasn't calculated. Every cell was relaxed as a bicrystal with guests at one of its two boundaries, whose grains could part and slide, and then between perfect crystals as the clean one was. The guests are an ordered array, and not a random one. The dilute guest had no moment over 0.1 μB, so no cell has spin.", "tests": "On 15 ordered grain boundaries in 11 conductors, 25 Å of each crystal in the slab changed the resistance by at most 0.5%. Relaxing a region about 10 Å thicker around each of those boundaries changed its resistance by at most 2%. As a second code, SIESTA with TBtrans repeated 200 of our smaller ordered boundaries in PBEsol, on the same structures and by the same formula. Of those, 95 had a guest, and 183 were drawn at random. It gave no result on 2 more. Our DFT code's whole resistance differed from SIESTA's by a median 1.3%, and by at most 20%. In seven null tests, in which the guest was the host's own atom in a shaken supercell, the resistance came within 1.5% of the clean boundary's, and our margin for a real change is twice that. Without the refined run, what the guests add in the main method moved by a median 0.2% of the clean boundary's resistance, and by at most 3%, in 51 cells of 19 cases. A null test at copper's coherent twin was then 3.6% off, so without that run the margin is 7% at a boundary that reflects under a tenth.", "lab_check": "We found no usable measurement of what a known amount of an impurity adds to a boundary's resistance. On elemental metals' clean boundaries this method missed its lab check, as in earlier studies, since real polycrystals resisted up to several times as much.", "the_dilute_site": {"about": "In r²SCAN, PBEsol and RPBE, on r²SCAN's structures, scaled to each method's lattice, at a fixed length and at 0 K. A negative energy favours the boundary over the guest's lowest such site in the bulk. In 20 tests, twice the area moved such an energy by about 0.04 eV on average (3 to 6% of the mean size), and by 0.2 eV at most. The lab check above isn't of these energies.", "sort": "in place of Si", "distance_from_the_boundary's_plane_A": 1.22, "segregation_energy_eV": {"r²SCAN": -0.02, "PBEsol": -0.05, "RPBE": -0.03}}, "by_coverage": [{"guests_per_nm2": 0.96, "guests'_spacing_along_their_rows_and_between_those_A": [9.2, 11.3], "doubts": ["Some of these results are doubtful; see the notes after them."], "results": {"r²SCAN": {"specific_resistance_fOhm_m2": 1.74, "conductance_per_fOhm_m2": 0.3362, "perfect_crystal's_ballistic_conductance_per_fOhm_m2": 0.811, "percent_of_channels_reflected": 58.5, "program's_estimate_of_the_k_sum's_error_in_the_conductance_percent": 0.6}, "PBEsol": {"specific_resistance_fOhm_m2": 1.64, "conductance_per_fOhm_m2": 0.3495, "perfect_crystal's_ballistic_conductance_per_fOhm_m2": 0.817, "percent_of_channels_reflected": 57.2, "program's_estimate_of_the_k_sum's_error_in_the_conductance_percent": 0.7}, "LAK": {"specific_resistance_fOhm_m2": 1.83, "conductance_per_fOhm_m2": 0.3252, "perfect_crystal's_ballistic_conductance_per_fOhm_m2": 0.806, "percent_of_channels_reflected": 59.6, "program's_estimate_of_the_k_sum's_error_in_the_conductance_percent": 0.6}}, "clean_boundary's_specific_resistance_fOhm_m2": {"r²SCAN": 1.71, "PBEsol": 1.6, "LAK": 1.8}, "added_resistance_fOhm_m2": {"r²SCAN": 0.03, "PBEsol": 0.03, "LAK": 0.03}, "added_as_percent_of_the_clean": {"r²SCAN": 2, "PBEsol": 2, "LAK": 2}, "agreement": "The change is within our margin of 3% in every method.", "in_r²SCAN": {"guest's_neighbours_within_1.25_times_its_shortest_bonds_A": {"Co": [2.15, 2.23, 2.24, 2.24], "Si": [2.56, 2.56, 2.59, 2.59]}, "widening_over_the_clean_boundary_A": -0.01, "grains'_slide_from_the_start_A": 0.04, "largest_change_in_a_distance_under_3.5_A_from_the_start_A": 0.05, "guest's_Bader_charge_e": -0.48}, "notes_on_the_results": {"doubts": ["In r²SCAN and PBEsol and LAK this cell or the clean one lacks the second, refined self-consistent run, so their difference is less sure."]}}, {"guests_per_nm2": 2.89, "guests'_spacing_along_their_rows_and_between_those_A": [3.8, 9.2], "doubts": ["Some of these results are doubtful; see the notes after them."], "results": {"r²SCAN": {"specific_resistance_fOhm_m2": 1.92, "conductance_per_fOhm_m2": 0.3176, "perfect_crystal's_ballistic_conductance_per_fOhm_m2": 0.811, "percent_of_channels_reflected": 60.8, "program's_estimate_of_the_k_sum's_error_in_the_conductance_percent": 0.6}, "PBEsol": {"specific_resistance_fOhm_m2": 1.79, "conductance_per_fOhm_m2": 0.3314, "perfect_crystal's_ballistic_conductance_per_fOhm_m2": 0.817, "percent_of_channels_reflected": 59.5, "program's_estimate_of_the_k_sum's_error_in_the_conductance_percent": 0.6}, "LAK": {"specific_resistance_fOhm_m2": 2.04, "conductance_per_fOhm_m2": 0.3048, "perfect_crystal's_ballistic_conductance_per_fOhm_m2": 0.807, "percent_of_channels_reflected": 62.2, "program's_estimate_of_the_k_sum's_error_in_the_conductance_percent": 0.7}}, "clean_boundary's_specific_resistance_fOhm_m2": {"r²SCAN": 1.71, "PBEsol": 1.6, "LAK": 1.8}, "added_resistance_fOhm_m2": {"r²SCAN": 0.21, "PBEsol": 0.19, "LAK": 0.24}, "added_as_percent_of_the_clean": {"r²SCAN": 12, "PBEsol": 12, "LAK": 13}, "agreement": "All 3 methods with a value have it raise the resistance, by 12% to 13%.", "in_r²SCAN": {"guest's_neighbours_within_1.25_times_its_shortest_bonds_A": {"Co": [2.15, 2.23, 2.25, 2.25], "Si": [2.55, 2.57, 2.57, 2.57]}, "widening_over_the_clean_boundary_A": -0.03, "grains'_slide_from_the_start_A": 0.07, "largest_change_in_a_distance_under_3.5_A_from_the_start_A": 0.16, "guest's_Bader_charge_e": -0.5}, "notes_on_the_results": {"doubts": ["In r²SCAN and PBEsol and LAK this cell or the clean one lacks the second, refined self-consistent run, so their difference is less sure."]}}], "the_boundary": {"about": "In r²SCAN, for the clean boundary in the periodic bicrystal. A bond joins unlike atoms within 2.88 Å. An atom is disturbed if its neighbours lie, as a root mean square, over a tenth of the shortest bond from their places in either grain.", "lattice_constants_A": [5.316, 5.316, 5.316], "energy_J_m2": 0.712, "excess_volume_A3_per_A2": 0.14, "repeat's_area_A2": 34.6, "the_boundary's_plane_is": "no mirror or glide plane", "disturbed_atoms_per_nm2": 43.3, "net_bonds_missing_per_nm2": 2.9, "shortest_distances_A": {"bicrystal": {"Co–Co": 2.41, "Co–Si": 2.22, "Si–Si": 2.42}, "bulk": {"Co–Co": 3.76, "Co–Si": 2.3, "Si–Si": 2.66}}}, "structure_at_2.89_guests_per_nm2": {"guest's_place_among_the_atoms_between_counted_from_0": 29, "repeat_in_the_plane_A": [[3.7587, 0.0, 0.0], [0.0, 9.2068, 0.0]], "lower_crystal": {"fills_the_heights_below_A": 2.69, "vectors_A": [[-3.7587, 0.0, 0.0], [0.0, -9.2068, 0.0], [1.8793, -3.0689, 1.085]], "atoms_A": [["Co", 2.819, -1.183, -0.022], ["Si", 2.819, -0.416, 2.148], ["Si", 2.819, 1.119, 6.488]]}, "atoms_between_A": [["Si", 0.94, 1.117, 3.229], ["Si", 0.94, 5.718, 3.239], ["Co", 0.94, 8.021, 3.233], ["Si", 2.819, 7.25, 4.317], ["Si", 2.819, 2.645, 4.322], ["Co", 2.819, 4.945, 4.313], ["Si", 0.94, 4.178, 5.395], ["Si", 0.94, 8.779, 5.405], ["Co", 0.94, 1.873, 5.409], ["Si", 2.819, 1.108, 6.49], ["Si", 2.819, 5.709, 6.476], ["Co", 2.819, 8.011, 6.498], ["Si", 0.94, 2.64, 7.575], ["Si", 0.94, 7.25, 7.576], ["Co", 0.94, 4.948, 7.57], ["Si", 2.82, 4.174, 8.643], ["Si", 2.82, 8.775, 8.641], ["Co", 2.819, 1.872, 8.678], ["Si", 0.94, 5.656, 9.714], ["Si", 0.94, 1.09, 9.748], ["Co", 0.94, 8.015, 9.801], ["Si", 2.82, 7.169, 10.68], ["Si", 2.819, 2.525, 10.82], ["Co", 2.82, 4.892, 10.851], ["Si", 0.94, 4.016, 11.792], ["Si", 0.94, 8.359, 12.017], ["Co", 0.94, 1.608, 12.072], ["Si", 2.82, 6.424, 13.001], ["Co", 2.82, 4.082, 13.157], ["P", 2.819, 1.859, 13.28], ["Co", 0.94, 7.279, 14.011], ["Si", 0.94, 0.359, 14.201], ["Si", 0.94, 4.956, 14.235], ["Si", 2.82, 7.978, 15.238], ["Co", 2.819, 1.072, 15.277], ["Si", 2.82, 3.415, 15.33], ["Si", 0.94, 6.504, 16.288], ["Co", 0.94, 4.189, 16.367], ["Si", 0.94, 1.878, 16.392], ["Co", 2.82, 7.232, 17.398], ["Si", 2.819, 0.327, 17.451], ["Si", 2.82, 4.944, 17.461], ["Si", 0.94, 7.998, 18.507], ["Si", 0.94, 3.405, 18.542], ["Co", 0.94, 1.096, 18.53], ["Si", 2.819, 1.877, 19.609], ["Si", 2.819, 6.486, 19.599], ["Co", 2.819, 4.177, 19.617], ["Si", 0.94, 4.952, 20.693], ["Si", 0.94, 0.344, 20.707], ["Co", 0.94, 7.252, 20.688]], "upper_crystal": {"fills_the_heights_above_A": 21.238, "vectors_A": [[3.7587, 0.0, 0.0], [0.0, 9.2068, 0.0], [-1.8793, 3.0689, 1.085]], "atoms_A": [["Co", 0.94, 10.323, 12.016], ["Si", 0.94, 9.556, 14.186], ["Si", 0.94, 8.022, 18.526]]}}, "notes_on_the_results": {"doubts": ["In r²SCAN the guest hardly binds to this boundary, if at all, so it wouldn't gather there. Its site lies 1.2 Å from the plane."]}, "run_times": ["r²SCAN relaxation between two leads, in our DFT code (87 atoms): 24 s on one H200.", "r²SCAN relaxation of a bicrystal and its third vector, in our DFT code (198 atoms): 126 s on 32 vCPUs (AMD EPYC).", "r²SCAN relaxation of a bicrystal and its third vector, in our DFT code (198 atoms): 11 s on one H100.", "r²SCAN relaxation between two leads, in our DFT code, 2 runs (87 to 261 atoms): 67 to 350 s each on 32 vCPUs (AMD EPYC).", "r²SCAN transmission in our DFT code, 2 runs (135 to 405 atoms): 70 to 448 s each on one H100.", "PBEsol transmission in our DFT code (405 atoms): 311 s on one H100.", "LAK transmission in our DFT code, 2 runs (135 to 405 atoms): 63 to 516 s each on one H100.", "PBEsol transmission in our DFT code, 2 runs (135 atoms): 467 to 753 s each on 32 vCPUs (AMD EPYC).", "r²SCAN relaxation of a bicrystal and its third vector, in our DFT code, 2 runs (66 atoms): 37 to 70 s each on 16 vCPUs (AMD EPYC).", "r²SCAN transmission in our DFT code (135 atoms): 5,527 s on 32 vCPUs (Intel Xeon).", "LAK transmission in our DFT code (135 atoms): 1,223 s on 32 vCPUs (AMD EPYC)."]}